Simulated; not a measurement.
{"formula": "Mg3AgIn2", "space_group": "P4/mmm", "property": "Bader charges", "method": {"name": "r²SCAN, with Bader's analysis of the density", "program": "our DFT code", "known_error": "In our tests on over 100 crystals, our DFT code's and VASP's mean charges of an element differed by 0.01 e in the median, and by about 0.3 e at most, in perchlorates, where our DFT code's match a calculation with all the electrons."}, "notes": ["Sites are numbered by element in the order of the structure's list, and are given only where an element's atoms differ by 0.05 e or more.", "A Bader charge is not an oxidation state: in a salt it's usually smaller, and in an alloy it also counts how the atoms share the space.", "Our own script averages the atoms' charges, and gives any maximum of the density on a bond between two like atoms of a non-metal or metalloid to those atoms.", "Electrons between the atoms, as in an electride, count as an atom's unless the density has a maximum there."], "caution": "The crystal's structure or ground state is in some doubt; see the notes after the results.", "structure": {"cell": {"a": 3.32, "c": 11.517}, "sites": [["Mg", "1a", 0, 0, 0], ["Mg", "2g", 0, 0, 0.3583], ["Ag", "1d", 0.5, 0.5, 0.5], ["In", "2h", 0.5, 0.5, 0.1781]], "relaxed_in": "r²SCAN", "starting_structure": "a calculated one from the Alexandria database"}, "values": {"mean_charges_e": {"Mg": 1.5, "Ag": -1.79, "In": -1.36}, "charges_of_unlike_sites_e": {"Mg1": 1.47, "Mg2": 1.52}, "mean_basin_volumes_Å3": {"Mg": 7.2, "Ag": 32.4, "In": 36.4}}, "ground_state": {"method": "r²SCAN", "program": "our DFT code", "energy_above_hull_meV_per_atom": 18, "magnetic_order": "none"}, "notes_on_the_results": {"notes": ["The remaining notes are on the crystal's structure and ground state.", "The crystal's relaxation moved far from the starting structure."]}, "run_times": {"this_property": ["Our DFT code, r²SCAN single point with Bader charges (6 atoms, 726 k-points): 8 s on 4 vCPUs (AMD EPYC)."]}}